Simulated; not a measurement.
{"formula": "GdRu2B2", "space_group": "Fddd", "property": "relaxed structure and formation energy", "method": {"name": "r²SCAN", "program": "dft", "known_error": "On alloys and other crystals with few anions or none in our tests, it missed measured formation enthalpies by 0.05 eV per atom and volumes by 1.5% on average. Its competing phases and elements may have used one too. Put on one zero, their energies agreed within 0.13 meV per atom in nine of ten, but about one magnetic run in fifty ended in another state."}, "notes": ["A learned potential took the relaxation's first steps, and DFT finished it. No distortion of lower symmetry was looked for, except any that an order of spins or orbitals brings, so the crystal may be unstable against one.", "The hull is built from a list of measured and predicted phases of these elements, in the same method. Most of those were relaxed by a learned potential and then loosely by DFT, which in a few left the potential's cell as it was.", "In our tests the cohesive energies of 22 transition metals missed by 0.4 eV per atom on average, and a compound carries its elements' errors in proportion.", "The states at the Fermi level are averaged over about 0.1 eV.", "The formation energy is relative to ferromagnetic hcp Gd, hcp Ru and α-rhombohedral B.", "Our list of phases has no other structure of this formula, so none was compared.", "r²SCAN can choose the wrong magnetic order in a metal."], "caution": "Some of these results are doubtful; see the notes after them.", "structure": {"origin_choice": 2, "cell": {"a": 6.58, "b": 8.953, "c": 9.785}, "sites": [["Gd", "8a", 0.125, 0.125, 0.125], ["Ru", "16g", 0.125, 0.125, 0.487], ["B", "16f", 0.125, 0.4382, 0.125]], "relaxed_in": "r²SCAN", "before_relaxation": {"source": "a calculated one from the Materials Project", "space_group": "Fddd", "origin_choice": 2, "cell": {"a": 6.59, "b": 8.956, "c": 9.788}, "sites": [["Gd", "8a", 0.125, 0.125, 0.125], ["Ru", "16g", 0.125, 0.125, 0.4869], ["B", "16f", 0.125, 0.4381, 0.125]]}}, "values": {"formation_energy_eV_per_atom": -0.588, "energy_above_hull_meV_per_atom": 0, "cohesive_energy_eV_per_atom": 6.39, "band_gap_eV": 0.0, "states_at_fermi_level_per_eV_per_atom": 0.31, "unenhanced_sommerfeld_coefficient_mJ_per_K2_per_mol_of_atoms": 0.73, "density_g_per_cm3": 8.78, "volume_Å3_per_atom": 14.41, "magnetic_order": "ferromagnetic", "kind_of_order_is_decided_in_this_method": false, "net_moment_μB_per_formula_unit": 7.02, "dimensions_of_bonding": 3, "is_polar": false, "nearest_neighbours_Å": {"Ru–B": 2.06, "Gd–B": 2.8}, "neighbours": {"Gd": "6 B (2 at 2.80 and 4 at 3.00 Å), 4 Ru at 2.99 Å and 4 Gd at 3.70 Å [4 more B at 3.69 Å]", "Ru": "4 B (2 at 2.06 and 2 at 2.15 Å), 3 Ru (1 at 2.70 and 2 at 2.79 Å) and 2 Gd at 2.99 Å [RuB₄ tetrahedron, angles 97 to 123°]", "B": "4 Ru (2 at 2.06 and 2 at 2.15 Å) and 3 Gd (1 at 2.80 and 2 at 3.00 Å)"}, "lowest_mixture_of_other_formulas": [{"formula": "Gd3Ru8B6", "space_group": "Fmmm", "share_of_atoms": 0.68, "formation_energy_eV_per_atom": -0.511, "structure_is_by_analogy": true}, {"formula": "GdRuB2", "space_group": "Pnma", "share_of_atoms": 0.32, "formation_energy_eV_per_atom": -0.588, "structure_is_by_analogy": true}], "energy_above_that_mixture_meV_per_atom": -52}, "notes_on_the_results": {"notes": ["The relaxed crystal is itself among the listed phases, one from the Materials Project, and the Materials Project or the COD lists a sample in its space group.", "The magnetic order is undecided, since the lowest states are too close to rank with confidence."]}, "run_times": {"relaxation_and_ground_state": ["r²SCAN single point, 4 runs (10 atoms, spin-polarised): from 10 s (4×4×4 k-mesh) to 29 s (7×7×7 k-mesh, light settings) on 4 vCPUs (AMD EPYC), summing to 75 s.", "r²SCAN single point, 8 runs (spin-polarised): from 17 s to 35 s (both of those: 20 atoms, 144 k-points, light settings) on 16 vCPUs (AMD EPYC), summing to 3.1 min.", "r²SCAN relaxation (10 atoms, 288 k-points, spin-polarised, 6 steps): 18 s on 16 vCPUs (AMD EPYC).", "r²SCAN single point with band energies (10 atoms, 720 k-points, bands at 254 k-points, spin-polarised): 36 s on 16 vCPUs (AMD EPYC).", "Together these used 69 vCPU-minutes."]}}